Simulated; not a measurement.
{"formula": "CePt3B", "space_group": "P4mm", "property": "relaxed structure and formation energy", "method": {"name": "r²SCAN", "program": "our DFT code", "known_error": "On alloys and other crystals with few anions or none in our tests, it missed measured formation enthalpies by 0.05 eV per atom and volumes by 1.5% on average."}, "notes": ["A learned potential took the relaxation's first steps, and DFT finished it. No distortion of lower symmetry was looked for, except any that an order of spins or orbitals brings, so the crystal may be unstable against one.", "The values with spin–orbit coupling rest on a further run, with no atom moved and the spins started along c. All the others leave it out. In our tests on six compounds, our DFT code and VASP differed by 0.01 eV per atom on average in the coupling's effect on the formation energy.", "The hull is built from a list of measured and predicted phases of these elements, in the same method. Most of those were relaxed by a learned potential and then loosely by DFT, which in a few left the potential's cell as it was.", "In our tests the cohesive energies of 22 transition metals missed by 0.4 eV per atom on average, and a compound carries its elements' errors in proportion.", "The states at the Fermi level are averaged over about 0.1 eV.", "A label such as Pt1 counts that element's sites, in the structure's order.", "The formation energy is relative to fcc Ce, fcc Pt and α-rhombohedral B.", "Our list of phases has no other structure of this formula, so none was compared.", "r²SCAN leaves the 4f electron of trivalent Ce at the Fermi level, which can make an insulator a metal. A partly filled 4f shell has several states in r²SCAN, and a calculation can end in one that is up to 0.1 eV per atom above the lowest.", "r²SCAN can give a metal moments that are too large, or that the real one lacks, and can choose the wrong order.", "The moment on Ce is the spin alone, without the orbital moment, which opposes the spin and is usually larger."], "caution": "Some of these results are doubtful; see the notes after them.", "values": {"formation_energy_eV_per_atom": -0.972, "energy_above_hull_meV_per_atom": 0, "cohesive_energy_eV_per_atom": 6.41, "band_gap_eV": 0.0, "states_at_fermi_level_per_eV_per_atom": 0.48, "unenhanced_sommerfeld_coefficient_mJ_per_K2_per_mol_of_atoms": 1.13, "density_g_per_cm3": 14.89, "volume_Å3_per_atom": 16.42, "magnetic_order": "ferromagnetic", "kind_of_order_is_decided_in_this_method": false, "net_moment_μB_per_formula_unit": 0.92, "formation_energy_with_spin_orbit_eV_per_atom": -0.936, "band_gap_with_spin_orbit_eV": 0.0, "states_at_fermi_level_with_spin_orbit_per_eV_per_atom": 0.57, "dimensions_of_bonding": 3, "is_polar": true, "nearest_neighbours_Å": {"Pt–B": 2.11, "Ce–Pt": 2.9}, "neighbours": {"Ce": "12 Pt (4 at 2.90, 4 at 3.17 and 4 at 3.34 Å) and 4 B at 3.19 Å", "Pt1": "1 B at 2.11 Å, 4 Pt at 2.86 Å and 4 Ce at 2.90 Å", "Pt2": "2 B at 2.22 Å (128° apart), 6 Pt (4 at 2.83 and 2 at 2.86 Å) and 4 Ce (2 at 3.17 and 2 at 3.34 Å)", "B": "5 Pt (1 at 2.11 and 4 at 2.22 Å) and 4 Ce at 3.19 Å"}, "shortest_distances_of_other_pairs_Å": {"Ce–Ce": 4.0}, "lowest_mixture_of_other_formulas": [{"formula": "CePt4B", "space_group": "P6/mmm", "share_of_atoms": 0.6, "formation_energy_eV_per_atom": -0.85, "structure_is_from": "the Materials Project"}, {"formula": "CePt2B", "space_group": "P6_222", "share_of_atoms": 0.4, "formation_energy_eV_per_atom": -0.985, "structure_is_from": "the Materials Project"}], "energy_above_that_mixture_meV_per_atom": -68}, "measured": ["The measured magnetic order is antiferromagnetic, probably canted, with weak ferromagnetism, down to 1.8 K, by magnetic susceptibility, on a polycrystal (Rauch et al., Journal of Physics: Conference Series, 2012).", "The measured Néel temperature is 7.8 K, by magnetic susceptibility, on a polycrystal (Rauch et al., Journal of Physics: Conference Series, 2012).", "The measured effective moment of the f ion is 2.39 μB, from the magnetic susceptibility (quoted by Rauch et al., arXiv:1210.6489, 2012).", "The measured Sommerfeld coefficient is 57 mJ/K² per mole of formula units, from the heat capacity (quoted by Rauch et al., arXiv:1210.6489, 2012).", "A real order can be non-collinear, or repeat over a longer distance than any of the few arrangements that are calculated.", "Measured: Sommerfeld coefficient 11.4 mJ/(K² mol of atoms) (from the heat capacity)."], "structure": {"cell": {"a": 3.999, "c": 5.135}, "sites": [["Ce", "1a", 0, 0, 0], ["Pt", "1b", 0.5, 0.5, 0.1224], ["Pt", "2c", 0.5, 0, 0.5215], ["B", "1b", 0.5, 0.5, 0.7109]], "relaxed_in": "r²SCAN", "before_relaxation": {"source": "a calculated one from the Materials Project", "space_group": "P4mm", "cell": {"a": 3.998, "c": 5.144}, "sites": [["Ce", "1a", 0, 0, 0], ["Pt", "1b", 0.5, 0.5, 0.1237], ["Pt", "2c", 0.5, 0, 0.5226], ["B", "1b", 0.5, 0.5, 0.7124]]}}, "notes_on_the_results": {"notes": ["The relaxed crystal is itself among the listed phases, one from the Materials Project, and the Materials Project or the COD lists a sample in its space group.", "The magnetic order is undecided, since the lowest states are too close to rank with confidence."]}, "run_times": {"relaxation_and_ground_state": ["Our DFT code, r²SCAN single point, 11 runs: from 20 s (5 atoms, 96 k-points, spin-polarised) to 2.8 min (10 atoms, 250 k-points, spin-polarised, light settings) on 4 vCPUs, summing to 14 min.", "Our DFT code, r²SCAN single point, 2 runs (spin-polarised): 42 s (20 atoms, 128 k-points, light settings) and 63 s (10 atoms, 600 k-points) on 16 vCPUs (AMD EPYC).", "Our DFT code, r²SCAN relaxation (5 atoms, 490 k-points, spin-polarised, 7 steps): 2.3 min on 4 vCPUs (AMD EPYC).", "Our DFT code, r²SCAN single point with band energies (5 atoms, 1,200 k-points, bands at 258 k-points, spin-polarised): 50 s on 16 vCPUs (AMD EPYC).", "Our DFT code, r²SCAN single point with density of states (5 atoms, 216 k-points, 1,728-point k-mesh for the density of states, spin-polarised): 54 s on 4 vCPUs (AMD EPYC).", "Our DFT code, r²SCAN+SOC single point with density of states (5 atoms, 216 k-points, 1,728-point k-mesh for the density of states): 59 s on 16 vCPUs (AMD EPYC).", "Together these used 2.1 vCPU-hours."]}}